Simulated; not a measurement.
{"formula": "NbAu4Zn3", "space_group": "P4/mmm", "property": "plasma frequency and Fermi velocity", "method": {"name": "r²SCAN", "program": "The DFT code and BoltzTraP2 26.3.1", "known_error": "In our tests on 28 metals, its plasma frequencies missed the measured ones by 13% in the median and were mostly too high, most of all in the magnets Fe and FeSn, at 1.7 and 2.6 times the measured."}, "notes": ["BoltzTraP2 interpolated the bands from 162 irreducible k-points. The sums over the Fermi surface are at 300 K, without spin–orbit coupling. The plasma frequency is Drude's, unscreened. All electrons are taken to have one mean free path λ, which isn't calculated. Correlations that make electrons heavier are left out."], "structure": {"cell": {"a": 2.99, "c": 14.398}, "sites": [["Nb", "1a", 0, 0, 0], ["Au", "2h", 0.5, 0.5, 0.1373], ["Au", "2h", 0.5, 0.5, 0.3789], ["Zn", "1b", 0, 0, 0.5], ["Zn", "2g", 0, 0, 0.2573]], "relaxed_in": "r²SCAN", "starting_structure": "a calculated one from the Alexandria database"}, "values": {"plasma_frequency_eV": 6.71, "rms_fermi_velocity_1e5_m_per_s": 8.86, "resistivity_times_mean_free_path_1e-16_ohm_m2": 10.1, "lowest_plasma_frequency_eV": 5.04, "highest_plasma_frequency_eV": 7.41, "resistivity_times_mean_free_path_along_best_axis_1e-16_ohm_m2": 8.33, "resistivity_times_mean_free_path_along_worst_axis_1e-16_ohm_m2": 17.7}, "ground_state": {"method": "r²SCAN", "program": "dft", "energy_above_hull_meV_per_atom": 11, "magnetic_order": "none"}, "notes_on_the_results": {"notes": ["The plasma frequency is 7.41 eV in the ab plane and 5.04 along c, with a root mean square of 6.71. On their own k-mesh, these sums have 0.35 states per eV and atom at the Fermi level.", "The resistivity times λ is 8.33 × 10⁻¹⁶ Ω m² in the ab plane and 17.7 along c, with a harmonic mean of 10.1."]}, "run_times": {"this_property": ["r²SCAN single point with band energies, 2 runs (8 atoms, 324 k-points): 16 s (bands at 77 k-points) and 20 s (bands at 162 k-points) on 4 vCPUs (AMD EPYC).", "r²SCAN single point with band energies (8 atoms, 324 k-points, bands at 320 k-points): 12 s on 16 vCPUs (AMD EPYC).", "BoltzTraP2, band interpolation and Boltzmann transport, 2 runs (8 atoms, 7 bands): 16 s (77 irreducible k-points) and 16 s (162 irreducible k-points) on 4 vCPUs (AMD EPYC).", "Together these used 7.7 vCPU-minutes."]}}